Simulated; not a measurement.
{"formula": "InSiTe3", "space_group": "P-31m", "property": "point defect", "of": {"defect": "N on Te's site"}, "method": {"name": "HSE06 supercell at one k-point, with the atoms held where r²SCAN+rVV10 left them after a search in PBEsol, and corrected for its size", "program": "VASP 6.6.1, with our DFT code for the band gap and the permittivities, and pydefect 0.10.1 for the correction", "known_error": "Only two deep acceptors' levels were checked, which were 0.06 and 0.13 eV deeper than measured."}, "notes": ["Charges from +1 to −1 were calculated, in a supercell of 50 atoms whose images lie 10.1 Å apart. There, at one mean-value k-point, away from Γ, VASP relaxed eight defect structures with PBEsol, and then, with r²SCAN+rVV10, the best at each charge that the defect held. A relaxation stops, often at its first step in the second functional, once it is predicted to gain under 4 meV more in the first or 8 meV in the second, and that gain is counted. One that runs out of steps may have up to 50 meV left. The size correction (after Kumagai and Oba) uses a static permittivity of 9 to 21 by axis.", "Only the nearest neighbours are listed, so longer bonds may be left out.", "A shallow level's depth isn't the hybrid's own, since the model takes its mass and permittivity from the study in r²SCAN.", "The remaining notes are on the crystal's structure and ground state.", "Without spin–orbit coupling, a narrow gap in r²SCAN+rVV10 of a compound of Sb, Te, Hg or Tl can be too wide as well as too narrow.", "With spin–orbit coupling a gap in r²SCAN+rVV10 is usually too narrow, so it needn't be nearer the real one than the gap without."], "values": {"host_band_gap_eV": 0.95, "stable_charges": [0, -1], "transition_levels": [{"charges": "0/-1", "above_valence_band_eV": 0.02, "below_conduction_band_eV": 0.93, "kind": "shallow acceptor"}]}, "structure": {"cell": {"a": 7.076, "c": 7.212}, "sites": [["In", "2c", "1/3", "2/3", 0], ["Si", "2e", 0, 0, 0.1602], ["Te", "6k", 0.3389, 0, 0.2627]], "relaxed_in": "r²SCAN+rVV10", "starting_structure": "a calculated one from the Materials Project"}, "ground_state": {"method": "r²SCAN+rVV10", "program": "our DFT code", "energy_above_hull_meV_per_atom": 0, "magnetic_order": "none"}, "notes_on_the_results": {"notes": ["VASP then ran HSE06 on three of the defect's structures and on the perfect cell, with the atoms held. Those are the states that were stable in r²SCAN or might become so, and the hybrid hasn't tested any other charge. The valence-band top is the perfect cell's highest level, moved by r²SCAN's step from its k-point to the true top, and the gap of 1.0 eV is HSE06's by our DFT code. These values leave out spin–orbit coupling, which narrows the ground state's gap by 0.10 eV.", "As the Fermi level rises through the gap, the defect's charge goes from 0 to −1. (0/−1) is shallow: no deeper state of its hole was found, and a hydrogen-like model with a calculated band mass of 0.42 free-electron masses binds it by roughly 0.022 eV. No positive state was found to be stable in the gap.", "Counting from the valence-band top, the study from r²SCAN+rVV10's energies, in the same gap, has (0/−1) shallow, about 0.022 eV from the valence-band top by a hydrogen-like model.", "At a charge of −1, it has 1 Si at 1.70 Å and 2 In at 2.23 Å, where Te had 1 Si at 2.51 Å and 2 In at 3.01 Å, and lies 0.8 Å off the site."]}, "run_times": {"this_property": ["Our DFT code, r²SCAN single point, 2 runs (10 atoms): 5 s (4×4×4 k-mesh) and 7 s (150 k-points) on 4 vCPUs (AMD EPYC).", "Our DFT code, r²SCAN single point with band energies (10 atoms, 81 k-points, bands at 66 k-points): 5 s on 16 vCPUs (AMD EPYC).", "Our DFT code, r²SCAN single point with band energies, 4 runs (10 atoms): from 6 s (4×4×4 k-mesh, bands at 4 k-points) to 8 s (81 k-points, bands at 33 k-points) on 4 vCPUs (AMD EPYC), summing to 29 s.", "Our DFT code, HSE06 single point with band energies (10 atoms, 4×4×4 k-mesh, bands at 3 k-points): 86 s on 16 vCPUs (AMD EPYC).", "Our DFT code, r²SCAN DFPT Γ-point phonons, permittivity and Born charges with their ground state (10 atoms, 81 k-points, 192-point k-mesh for the density and further k-points of its own for the field's response): 76 s on 16 vCPUs (AMD EPYC).", "pydefect, finite-size charge corrections, 8 runs: 2 to 3 s each on 4 vCPUs (AMD EPYC), summing to 22 s.", "Its runs, timed or not, include those on the perfect crystal, and the semilocal search for the defect's structures."]}}